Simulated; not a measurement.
{"material": "amorphous SiO₂/largely crystalline HfO₂ with an oxide layer of 50% Li and 50% Ta", "family": "dipole layers between amorphous silica and largely crystalline hafnia", "design": {"dopant": "Li", "codopant": "Ta", "share": 50}, "added_cations_1e14_per_cm2": {"Li": 3.63, "Ta": 3.63}, "method": "Learned potentials made this structure. NEP89 quenched the two films, and PET-MAD relaxed them, and then, with every mass set to 25 u, melted the middle of the stack at 5000 K, held it at 3200 K for 4.5 ps, cooled it to 1400 K in 9 ps and then to 100 K, and relaxed it. r²SCAN at 500 eV (PAW, Γ point, dipole correction) then relaxed it for up to 12 steps, towards 0.12 eV/Å. Atoms tagged 0 stayed where the potentials put them, and those tagged 2 moved as one body. The undoped stacks' and crystalline oxides' values were calculated beforehand in the DFT code, with the same PAW files. A threshold shift is the vacuum step of a blank, which is the same stack with a layer of HfO₂, less this stack's.", "check_against_measurements": "This method missed its check: for six elements, differences between mean shifts were 0.32 V off, where 0.25 was allowed and predicting no change gives 0.44. That supports a large change's direction, and not its size. The other quantities are unchecked. No measured shift was compared for Li.", "limits": "There is no silicon channel, gate metal or fixed charge, and the layer was put at the interface by hand. The potentials have no explicit long-range electrostatics. PET-MAD's energies favour large dipoles more than r²SCAN's do, so it probably exaggerates differences between layers. The slab's free faces can set its gap. The melt's height is fixed by an assumed volume for each oxide, which the added thickness mostly repeats.", "note": "This is one small glass. Its step scatters from glass to glass by 0.6 to 1.2 V, depending on the layer, so only the mean of many is a prediction. A state's shares are as the DFT code divides it among the atoms, and another division would give other shares.", "zero_of_the_shifts": "The blank only adds HfO₂ to HfO₂, which should shift nothing, yet its vacuum step lies 0.26 ± 0.05 V from that of the stack with no layer, for an unknown cause. So the zero of these shifts is unsure by about that much, and those from the blank were mostly more negative than the measured ones.", "threshold_shift_of_all_cells_V": {"mean": -0.584, "standard_error": 0.069, "cells": 128, "mean_from_the_stack_with_no_layer": -0.319}, "r2SCAN": {"vacuum_step_hafnia_less_silica_eV": -0.939, "slab_gap_eV": 4.019, "highest_filled_state_shares": {"O": 0.95, "Si": 0.0, "Hf": 0.03, "Ta": 0.01, "Li": 0.01}, "lowest_empty_state_shares": {"O": 0.36, "Si": 0.0, "Hf": 0.12, "Ta": 0.52, "Li": 0.0}, "threshold_shift_V": -0.653, "largest_force_left_eV_per_angstrom": 0.108, "dopants": {"Li": {"effective_coordination_number": 3.17, "oxygen_bond_angstrom": 1.978, "share_of_its_oxygens_on_Si": 0.31, "share_of_its_oxygens_on_Hf": 0.69}, "Ta": {"effective_coordination_number": 4.92, "oxygen_bond_angstrom": 1.939, "share_of_its_oxygens_on_Si": 0.25, "share_of_its_oxygens_on_Hf": 0.7}}, "Si_O_Si_bridges": 44, "oxygens_on_one_Si": 8, "O_O_bonds": 0}, "structure_from_the_learned_potentials": {"cell_angstrom": [10.5, 10.5, 28.0], "elements": "O O O Si O Si O Si O O O Si Si O Si O Si O O Si O O O Si Si O O O Si Si O Si O Si O Si O Si O Si O O Si O Si O O O O Si O O O O O O O O O O Si O Si O Si O O O O O Si O O O O O Hf O Hf Hf Hf Hf O O O O Hf O O Hf O O Hf O O Hf O O Hf O O O Hf O O O O Hf O Hf Hf O O O Hf O Hf O Hf O Hf O O Hf O O O O O O O O O O Hf Hf O Hf O Hf O O Hf O O Ta O O Li O Ta Li O O O Li Ta O O O O O Li Ta", "tags": "00010110010111000001011011011100011010101001101101001010110000110101000111112111221121212222221222112111212122122211121211122221211211212212211211111111111111111111", "positions_angstrom": [[5.747, 2.725, 7.39], [1.735, 3.892, 5.422], [0.318, 4.396, 7.568], [6.327, 3.006, 8.851], [6.294, 5.914, 7.25], [4.661, 2.958, 11.328], [1.878, 4.409, 10.042], [0.259, 4.372, 5.941], [9.318, 0.576, 5.16], [0.37, 2.502, 10.752], [5.131, 6.697, 5.155], [5.179, 7.617, 12.79], [0.601, 4.974, 9.096], [9.878, 9.866, 12.199], [8.843, 1.992, 5.82], [10.344, 5.91, 5.538], [7.461, 5.685, 8.352], [9.013, 8.357, 5.8], [1.593, 8.544, 7.524], [6.911, 8.022, 10.286], [6.5, 4.325, 5.2], [5.668, 8.842, 9.557], [8.348, 8.742, 10.194], [5.953, 2.95, 5.801], [1.464, 8.092, 9.062], [9.828, 4.042, 12.654], [3.918, 0.04, 8.387], [9.777, 4.692, 10.021], [9.604, 3.499, 11.154], [4.261, 8.935, 8.754], [9.634, 3.344, 5.33], [9.035, 6.769, 6.002], [1.346, 0.962, 8.192], [1.828, 3.119, 11.116], [5.732, 1.822, 11.772], [6.416, 5.857, 5.621], [0.466, 8.874, 10.02], [2.049, 9.017, 6.041], [6.813, 1.558, 9.4], [10.226, 0.905, 8.223], [7.08, 6.546, 9.634], [4.352, 7.884, 7.493], [3.193, 3.701, 6.15], [1.061, 6.526, 9.053], [0.388, 3.209, 13.64], [0.735, 9.336, 5.184], [3.019, 8.255, 9.654], [4.541, 3.983, 12.56], [9.304, 1.963, 7.389], [7.163, 1.503, 10.985], [8.743, 6.346, 7.575], [9.842, 10.011, 7.496], [1.773, 3.378, 12.708], [4.4, 3.028, 5.237], [6.436, 7.645, 11.781], [3.531, 5.275, 6.631], [5.274, 3.616, 9.949], [3.223, 2.331, 10.886], [7.236, 1.981, 5.485], [2.794, 10.474, 6.149], [9.833, 9.723, 5.896], [7.792, 6.409, 5.047], [9.644, 9.664, 10.609], [8.2, 2.729, 11.167], [3.943, 6.858, 6.257], [9.62, 0.563, 9.72], [7.516, 4.09, 8.67], [5.563, 6.9, 14.26], [2.828, 7.73, 5.444], [3.059, 2.506, 7.272], [2.815, 0.906, 7.502], [7.42, 0.148, 11.761], [0.974, 10.474, 17.857], [10.325, 1.678, 13.75], [3.913, 3.782, 17.631], [2.621, 2.192, 16.033], [0.554, 5.685, 22.523], [5.256, 1.839, 16.813], [9.27, 4.198, 17.689], [0.473, 1.627, 18.873], [2.305, 8.35, 21.418], [7.553, 5.686, 22.523], [7.65, 9.261, 13.967], [0.693, 3.934, 15.007], [7.555, 6.938, 20.939], [9.289, 0.377, 18.986], [9.303, 8.349, 21.421], [5.914, 2.977, 19.251], [7.552, 4.214, 21.135], [5.8, 3.098, 21.425], [0.553, 9.464, 21.136], [9.302, 4.538, 22.95], [7.555, 0.434, 22.529], [7.551, 1.687, 20.947], [5.438, 9.875, 15.666], [0.554, 0.433, 22.529], [5.808, 9.786, 22.951], [2.303, 4.536, 22.953], [1.95, 4.093, 16.617], [2.297, 2.457, 19.321], [7.556, 9.467, 21.132], [5.813, 8.117, 19.257], [7.519, 6.749, 18.703], [7.689, 2.821, 17.253], [5.798, 1.73, 22.902], [7.546, 0.106, 17.294], [2.302, 6.978, 22.891], [0.53, 6.686, 18.725], [5.803, 6.981, 22.893], [4.052, 5.686, 22.521], [5.93, 4.025, 17.261], [4.05, 4.212, 21.133], [9.301, 9.785, 22.953], [9.305, 1.728, 22.902], [6.138, 0.071, 13.487], [9.319, 8.119, 19.156], [5.802, 9.522, 17.679], [2.301, 1.726, 22.904], [9.304, 9.461, 17.514], [5.801, 4.54, 22.947], [4.185, 1.927, 18.726], [7.65, 5.35, 17.168], [5.811, 0.434, 19.123], [2.301, 3.095, 21.428], [0.553, 6.937, 20.938], [4.054, 6.938, 20.938], [2.306, 9.784, 22.948], [3.986, 7.993, 17.236], [9.306, 6.979, 22.895], [9.254, 2.891, 19.337], [7.526, 8.15, 17.211], [0.553, 1.686, 20.946], [5.662, 5.665, 18.563], [2.33, 5.664, 18.538], [9.301, 3.098, 21.427], [3.978, 6.722, 18.838], [4.05, 1.687, 20.946], [5.806, 8.35, 21.419], [9.264, 5.6, 19.144], [4.056, 0.433, 22.529], [4.058, 9.466, 21.135], [0.379, 2.886, 17.379], [7.543, 1.495, 18.839], [0.553, 4.213, 21.136], [5.676, 4.347, 15.254], [3.892, 0.899, 15.72], [2.306, 8.194, 19.242], [4.729, 9.114, 13.094], [7.096, 1.489, 16.003], [3.675, 0.069, 17.833], [4.528, 5.177, 14.07], [3.128, 6.306, 10.804], [4.022, 6.537, 12.42], [3.085, 5.223, 15.171], [2.688, 9.741, 15.606], [7.142, 7.939, 15.21], [9.132, 0.086, 13.901], [9.727, 9.97, 15.556], [0.306, 5.4, 17.14], [7.656, 1.266, 14.261], [4.556, 1.283, 14.062], [0.641, 8.072, 17.184], [4.204, 8.516, 15.13], [2.253, 9.146, 17.368]]}, "structure_after_r2SCAN": {"cell_angstrom": [10.5, 10.5, 28.0], "elements": "O O O Si O Si O Si O O O Si Si O Si O Si O O Si O O O Si Si O O O Si Si O Si O Si O Si O Si O Si O O Si O Si O O O O Si O O O O O O O O O O Si O Si O Si O O O O O Si O O O O O Hf O Hf Hf Hf Hf O O O O Hf O O Hf O O Hf O O Hf O O Hf O O O Hf O O O O Hf O Hf Hf O O O Hf O Hf O Hf O Hf O O Hf O O O O O O O O O O Hf Hf O Hf O Hf O O Hf O O Ta O O Li O Ta Li O O O Li Ta O O O O O Li Ta", "tags": "00010110010111000001011011011100011010101001101101001010110000110101000111112111221121212222221222112111212122122211121211122221211211212212211211111111111111111111", "positions_angstrom": [[5.747, 2.725, 7.39], [1.735, 3.892, 5.422], [0.318, 4.396, 7.568], [6.317, 3.025, 8.836], [6.294, 5.914, 7.25], [4.639, 3.068, 11.283], [1.901, 4.463, 9.958], [0.259, 4.372, 5.941], [9.318, 0.576, 5.16], [0.346, 2.638, 10.733], [5.131, 6.697, 5.155], [5.194, 7.922, 12.644], [0.617, 5.038, 9.052], [9.926, 9.973, 12.17], [8.843, 1.992, 5.82], [10.344, 5.91, 5.538], [7.461, 5.685, 8.352], [9.013, 8.357, 5.8], [1.593, 8.544, 7.524], [6.968, 8.079, 10.238], [6.5, 4.325, 5.2], [5.71, 8.869, 9.5], [8.39, 8.816, 10.142], [5.953, 2.95, 5.801], [1.484, 8.14, 9.07], [9.8, 4.324, 12.541], [3.918, 0.04, 8.387], [9.77, 4.826, 9.937], [9.596, 3.67, 11.092], [4.282, 8.947, 8.742], [9.634, 3.344, 5.33], [9.035, 6.769, 6.002], [1.346, 0.962, 8.192], [1.823, 3.225, 11.083], [5.764, 1.965, 11.706], [6.416, 5.857, 5.621], [0.496, 8.935, 10.016], [2.049, 9.017, 6.041], [6.842, 1.598, 9.379], [10.226, 0.905, 8.223], [7.108, 6.581, 9.624], [4.352, 7.884, 7.493], [3.193, 3.701, 6.15], [1.078, 6.581, 9.025], [0.35, 3.519, 13.548], [0.735, 9.336, 5.184], [3.04, 8.282, 9.644], [4.506, 4.232, 12.374], [9.304, 1.963, 7.389], [7.216, 1.643, 10.951], [8.743, 6.346, 7.575], [9.842, 10.011, 7.496], [1.755, 3.615, 12.64], [4.4, 3.028, 5.237], [6.535, 7.813, 11.76], [3.531, 5.275, 6.631], [5.222, 3.653, 9.86], [3.2, 2.396, 10.9], [7.236, 1.981, 5.485], [2.794, 10.474, 6.149], [9.833, 9.723, 5.896], [7.792, 6.409, 5.047], [9.674, 9.73, 10.597], [8.193, 2.912, 11.097], [3.943, 6.858, 6.257], [9.645, 0.626, 9.717], [7.516, 4.09, 8.67], [5.46, 7.267, 14.152], [2.828, 7.73, 5.444], [3.059, 2.506, 7.272], [2.815, 0.906, 7.502], [7.546, 0.329, 11.749], [0.961, 11.01, 17.633], [10.288, 1.989, 13.615], [3.914, 4.332, 17.369], [2.574, 2.695, 15.841], [0.542, 6.27, 22.248], [5.222, 2.332, 16.55], [9.25, 4.752, 17.403], [0.446, 2.168, 18.618], [2.293, 8.934, 21.143], [7.541, 6.27, 22.248], [7.602, 9.581, 13.949], [0.614, 4.361, 14.85], [7.543, 7.522, 20.664], [9.258, 0.938, 18.737], [9.291, 8.933, 21.146], [5.899, 3.534, 18.966], [7.54, 4.798, 20.86], [5.789, 3.683, 21.15], [0.541, 10.049, 20.86], [9.29, 5.122, 22.675], [7.543, 1.018, 22.254], [7.539, 2.272, 20.672], [5.368, 10.365, 15.423], [0.542, 1.017, 22.254], [5.796, 10.371, 22.675], [2.292, 5.12, 22.678], [1.932, 4.598, 16.436], [2.277, 3.03, 19.023], [7.544, 10.051, 20.857], [5.788, 8.676, 18.994], [7.492, 7.292, 18.453], [7.671, 3.37, 16.978], [5.786, 2.314, 22.626], [7.515, 0.65, 17.038], [2.29, 7.562, 22.616], [0.513, 7.218, 18.475], [5.791, 7.565, 22.618], [4.04, 6.27, 22.246], [5.925, 4.572, 17.014], [4.038, 4.797, 20.858], [9.289, 10.369, 22.678], [9.293, 2.312, 22.626], [6.076, 0.391, 13.432], [9.309, 8.667, 18.916], [5.785, 10.076, 17.436], [2.289, 2.31, 22.629], [9.264, 9.996, 17.301], [5.789, 5.124, 22.672], [4.163, 2.467, 18.457], [7.622, 5.917, 16.882], [5.79, 0.989, 18.873], [2.289, 3.68, 21.153], [0.541, 7.522, 20.663], [4.042, 7.523, 20.662], [2.294, 10.368, 22.673], [3.953, 8.507, 16.969], [9.294, 7.563, 22.62], [9.227, 3.459, 19.065], [7.507, 8.688, 16.986], [0.541, 2.27, 20.671], [5.647, 6.219, 18.304], [2.321, 6.198, 18.319], [9.289, 3.682, 21.152], [3.964, 7.271, 18.58], [4.038, 2.271, 20.671], [5.794, 8.934, 21.144], [9.237, 6.153, 18.866], [4.044, 1.017, 22.253], [4.046, 10.05, 20.859], [0.329, 3.412, 17.136], [7.521, 2.052, 18.574], [0.541, 4.797, 20.861], [5.687, 4.733, 14.994], [3.818, 1.391, 15.489], [2.304, 8.743, 18.983], [4.745, 9.433, 12.831], [7.086, 2.061, 15.749], [3.652, 0.588, 17.597], [4.485, 5.511, 13.843], [3.149, 6.341, 10.675], [4.085, 6.816, 12.202], [3.035, 5.607, 14.919], [2.645, 10.243, 15.363], [7.198, 8.122, 15.058], [9.071, 0.383, 13.724], [9.742, 10.381, 15.371], [0.312, 5.937, 16.893], [7.612, 1.618, 14.05], [4.442, 1.678, 13.804], [0.625, 8.589, 16.947], [4.147, 8.936, 14.948], [2.219, 9.673, 17.133]]}, "run_times": ["melt and quench of 2 cells with the learned potential PET-MAD, 64 runs (164 atoms): 1,994 to 6,087 s each on 4 vCPUs (AMD EPYC, Intel Xeon).", "r²SCAN relaxation, 128 runs (164 atoms): 133 to 857 s each on 16 vCPUs (AMD EPYC, Intel Xeon).", "HSE06 single point, 4 runs (164 atoms): 592 to 781 s each on 16 vCPUs (AMD EPYC, Intel Xeon)."]}